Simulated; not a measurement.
{"formula": "Ti(AsO4)F", "space_group": "C2/c", "property": "Seebeck coefficient against doping and temperature", "of": {"carriers": "holes"}, "method": {"name": "Boltzmann equation at a constant relaxation time, on HSE06's bands with spin–orbit coupling, as our own script fitted them to its levels and r²SCAN's", "program": "The DFT code and BoltzTraP2 26.3.1", "known_error": "In our only tests with gaps over 1 eV in r²SCAN, on three oxides and TiCoSb, whose gaps reach 2.2 eV, it fell short of all 14 measured coefficients, typically by a third."}, "notes": ["BoltzTraP2 interpolated the bands from 208 k-points that symmetry leaves distinct, and misses further points near the edges by about 1 meV.", "Each mass is that of one parabolic band with as many holes and the same conductivity or Seebeck coefficient.", "The values without an axis are for grains of all orientations side by side. In so low a symmetry the axes are the conductivity's principal ones, which are found anew at each doping and temperature.", "While one sign of carrier conducts, the coefficient depends on how the relaxation time changes with energy, and not on its length. The second set of values has scattering in proportion to the density of states, which in doped crystals missed measurements by more, nearly always falling short, and sometimes had the wrong sign.", "Doping only moves the Fermi level in the static crystal's bands, which is crude at 10²¹ per cm³. Phonon drag and polarons are left out, and whether the crystal can be so doped or so heated isn't calculated.", "The remaining notes are on the crystal's structure and ground state.", "In a wide-gap oxide of Ti, V, Nb, Ta, Mo or W, the gap in r²SCAN is typically 0 to 15% below the measured edge of absorption, by our tests."], "caution": "Some of these results are doubtful; see the notes after them.", "structure": {"cell": {"a": 7.58, "b": 7.289, "c": 7.474, "beta": 119.65}, "sites": [["Ti", "4c", 0.25, 0.25, 0], ["As", "4e", 0, 0.1342, 0.25], ["O", "8f", 0.1156, 0.2702, 0.1589], ["O", "8f", 0.1716, -0.0007, 0.9412], ["F", "4e", 0, 0.6797, 0.25]], "relaxed_in": "r²SCAN", "starting_structure": "a guess, made by putting other elements into another crystal's structure, and relaxing or resizing it with learned potentials"}, "values": {"net_doping_per_cm3": [1e+18, 1e+19, 1e+20, 1e+21], "seebeck_coefficient_microvolt_per_K": {"300 K": [640, 442, 249, 92], "600 K": [744, 546, 350, 171], "900 K": [816, 618, 421, 234]}, "seebeck_coefficient_with_scattering_by_density_of_states_microvolt_per_K": {"300 K": [583, 385, 193, 22], "600 K": [670, 471, 274, 88], "900 K": [731, 533, 336, 146]}, "seebeck_coefficient_by_axis_microvolt_per_K": {"best conducting": {"300 K": [631, 433, 238, 106], "600 K": [754, 556, 359, 178], "900 K": [821, 623, 426, 237]}, "second": {"300 K": [648, 450, 258, 72], "600 K": [730, 532, 336, 160], "900 K": [808, 610, 413, 229]}, "third": {"300 K": [647, 449, 255, 102], "600 K": [754, 556, 359, 176], "900 K": [819, 621, 424, 234]}}, "conductivity_over_relaxation_time_1e18_per_ohm_m_s": {"300 K": [0.0092, 0.092, 0.9, 7.2], "600 K": [0.0064, 0.064, 0.62, 5.2], "900 K": [0.0046, 0.046, 0.45, 4.1]}, "conductivity_over_relaxation_time_by_axis_1e18_per_ohm_m_s": {"best conducting": {"300 K": [0.013, 0.13, 1.2, 9.2], "600 K": [0.0079, 0.079, 0.78, 6.9], "900 K": [0.0059, 0.059, 0.58, 5.4]}, "second": {"300 K": [0.011, 0.1, 1.0, 8.7], "600 K": [0.0079, 0.078, 0.76, 6.0], "900 K": [0.0054, 0.054, 0.53, 4.7]}, "third": {"300 K": [0.0044, 0.044, 0.44, 3.7], "600 K": [0.0033, 0.033, 0.33, 2.8], "900 K": [0.0025, 0.025, 0.24, 2.2]}}, "fermi_level_below_the_valence_band_top_eV": {"300 K": [-0.13, -0.07, 0.0, 0.09], "600 K": [-0.33, -0.21, -0.09, 0.05], "900 K": [-0.56, -0.38, -0.2, -0.01]}, "conductivity_mass_in_electron_masses": {"300 K": [3.1, 3.1, 3.1, 3.9], "600 K": [4.4, 4.4, 4.5, 5.4], "900 K": [6.2, 6.2, 6.2, 6.9]}, "seebeck_mass_in_electron_masses": {"300 K": [3.1, 3.1, 3.1, 3.2], "600 K": [3.5, 3.5, 3.5, 3.7], "900 K": [4.0, 4.1, 4.1, 4.3]}, "highest_power_factor_over_relaxation_time_1e10_W_per_m_K2_s": {"300 K": 7.0, "600 K": 15, "900 K": 22}, "doping_at_that_power_factor_per_cm3": {"300 K": 4e+20, "600 K": 1e+21, "900 K": 1e+21}, "seebeck_coefficient_at_that_power_factor_microvolt_per_K": {"300 K": 150, "600 K": 171, "900 K": 234}, "gap_of_these_bands_eV": 4.56}, "ground_state": {"method": "r²SCAN", "program": "dft", "energy_above_hull_meV_per_atom": 0, "magnetic_order": "none"}, "notes_on_the_results": {"notes": ["The bands are r²SCAN's, corrected by a fit to HSE06's own levels at 43 k-points. Near the edges the fit misses a point that is left out of it by about 4 meV, on average.", "The bands have a gap of 4.56 eV, against a gap of 3.26 eV in r²SCAN with spin–orbit coupling.", "Within 0.3 eV of their top, the valence bands have maxima at Γ (one valley), at a point near k = (0, 0.39, 0) (2 valleys, 0.25 eV lower) and at the zone-boundary point k = (0.5, 0.5, −0.5) (2 valleys, 0.26 eV lower). Here k is in the reciprocal axes of the conventional cell. Valleys with a barrier of under 15 meV between them count as one.", "The highest power factor is sought among the dopings of 10¹⁷ to 10²¹ per cm³ that give the coefficient the carriers' own sign, and leave the Fermi level within 0.5 eV of the gap. At 600 and 900 K it is still rising at one of those limits."]}, "run_times": {"this_property": ["r²SCAN+SOC single point with band energies, 5 runs (14 atoms, 63 k-points): from 6 s (bands at 13 k-points) to 40 s (bands at 73 k-points) on 16 vCPUs, summing to 1.7 min.", "Gaussian-process model of a hybrid's correction to the bands, 3 runs: 2 to 3 s each on 4 vCPUs (Intel Xeon), summing to 7 s.", "HSE06+SOC single point with band energies, 2 runs (14 atoms, 32 k-points, light settings): 75 s (bands at 12 k-points) and 97 s (bands at 18 k-points) on 16 vCPUs (AMD EPYC).", "BoltzTraP2, band interpolation and Boltzmann transport (14 atoms, 15 bands, 208 irreducible k-points): 5 s on 4 vCPUs (AMD EPYC).", "BoltzTraP2, band interpolation and search for valleys (14 atoms, 15 bands, 208 irreducible k-points): 2 s on 4 vCPUs (Intel Xeon).", "Together these used 73 vCPU-minutes."]}}